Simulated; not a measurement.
{"formula": "Zr6CoSe2", "space_group": "P-62m", "property": "orbital make-up of the electronic states", "method": {"name": "r²SCAN, with Löwdin's projections of the states", "program": "our DFT code", "known_error": "In our tests on 61 crystals, our DFT code and VASP agreed within 0.05 eV on a centre and 1 point on a share nine times in ten, but another choice of orbitals often changes a share by 10 to 60% of itself, and typically moves a centre by 0.1 eV, or by 0.3 for an early metal's d and 0.7 for a metal's p."}, "notes": ["Our DFT code projects the states on free atoms' orbitals, made orthogonal by Löwdin's method, and our own script averages over energy, so counts and shares are approximate.", "A shell's centre is the mean energy of the middle 80% of its filled states, over all its element's atoms, and its marks are the means around their 10% and 90% points. Its count includes its share of the bonds, so a formally empty shell has one too.", "Energies are from the Fermi level, and states are counted down to −12 eV, or −17 for Zr 4d and Se 4p. A shell may have gaps between its marks, so its centre is a mean and needn't be a level. Weight in a distant band can pull a mark far out, and the centre too.", "Densities of states are of both spins, and are converged to about 5%, except beside narrow peaks and in dips. Those at the Fermi level are averaged over about 0.1 eV, so beside a steep edge they take in its tail.", "The rest of the states lies in shells that aren't named, such as most elements' outer s, or in no orbital, as between the atoms. Most metals' empty p shells aren't projected on, so their neighbours' counts and shares take in part of that weight.", "These states are calculated without spin–orbit coupling, which would split Se 4p."], "caution": "The crystal's structure or ground state is in some doubt; see the notes after the results.", "values": {"filled_shells": {"Zr 4d": {"electrons_per_atom": 3.2, "centre_eV": -1.89, "lower_mark_eV": -5.4, "upper_mark_eV": -0.4}, "Co 3d": {"electrons_per_atom": 7.8, "centre_eV": -2.05, "lower_mark_eV": -2.7, "upper_mark_eV": -0.7}, "Se 4p": {"electrons_per_atom": 4.4, "centre_eV": -5.62, "lower_mark_eV": -6.6, "upper_mark_eV": -3.6}}, "states_at_the_fermi_level_per_eV_per_atom": 0.54, "mean_states_per_eV_per_atom_in_ranges_from_the_fermi_level": {"−1.5 to 0 eV": 0.93, "−0.3 to 0 eV": 0.72, "0 to 0.3 eV": 0.49, "0 to 1.5 eV": 0.71}, "shares_at_the_fermi_level_percent": {"Zr 4d": 76, "Co 3d": 13, "Se 4p": 2, "the rest": 10}, "states_at_the_fermi_level_per_eV_per_atom_of_its_element": {"Zr 4d": 0.61, "Co 3d": 0.61, "Se 4p": 0.042}}, "structure": {"cell": {"a": 7.499, "c": 3.573}, "sites": [["Zr", "3f", 0.4156, 0, 0], ["Zr", "3g", 0.7556, 0, 0.5], ["Co", "1a", 0, 0, 0], ["Se", "2d", "1/3", "2/3", 0.5]], "relaxed_in": "r²SCAN", "starting_structure": "a calculated one from the Alexandria database"}, "ground_state": {"method": "r²SCAN", "program": "our DFT code", "energy_above_hull_meV_per_atom": 12, "magnetic_order": "none"}, "notes_on_the_results": {"notes": ["Within 1.5 eV of the Fermi level the density of states, per eV and atom and averaged over about 0.1 eV, is highest (1.47) at −1.10 eV. It stays above half of that from −1.88 to −0.12 eV, which reaches beyond those 1.5 eV. Within 1.5 eV of the Fermi level it is lowest (0.48) at +0.15 eV.", "The remaining notes are on the crystal's structure and ground state.", "The crystal lies 12 meV per atom above another structure of this formula, one built by analogy with a form of Zr₆FeSe₂, in space group Pnnm."]}, "run_times": {"this_property": ["Our DFT code, r²SCAN single point with density of states (9 atoms, 360 k-points, 1,800-point k-mesh for the density of states): 23 s on 16 vCPUs (AMD EPYC)."]}}